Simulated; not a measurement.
{"formula": "RbMnPuSe3", "space_group": "P2_1/m", "property": "magnetic ground state among collinear orders", "method": {"name": "r²SCAN+rVV10", "program": "dft", "known_error": "On compounds of Ce, Yb and the actinides in our tests, it told rightly whether a magnet has a net moment or is an antiferromagnet in 29 of 41, and gave moments to 30 of 43 that have no magnetic order."}, "notes": ["The moments are spins alone, and a site's is that within a sphere whose radius is about 0.4 of its atom's shortest bond.", "A label such as Se1 counts that element's sites, in the structure's order.", "The values with spin–orbit coupling rest on a further run, with no atom moved and the spins started along c. All the others leave it out. A small change in an actinide's spin doesn't show that the coupling matters little.", "A partly filled 5f shell has several states in r²SCAN, and a calculation can end in one that is up to 0.1 eV per atom above the lowest, with another gap and another ranking of the magnetic orders.", "The moments on plutonium are the spins alone, without the orbital moment, which opposes the spin and is usually as large or larger. The real moments on plutonium, and their order, may be quite different, or they may vanish. With five 5f electrons plutonium's real moment is about 1 μB at most, and with six it is zero, so a larger spin here doesn't mean a larger real moment.", "The fillings of the 5f orbitals in these states weren't compared, so some of the difference between them may not be a coupling of the spins.", "r²SCAN puts the filled 5f levels of plutonium too high and the empty ones too low, so the real gap may be much wider than r²SCAN's."], "caution": "Some of these results are doubtful; see the notes after them.", "structure": {"cell": {"a": 9.216, "b": 4.276, "c": 9.8, "beta": 107.14}, "sites": [["Rb", "2e", 0.2063, 0.25, 0.2365], ["Mn", "2e", 0.0808, 0.25, 0.601], ["Pu", "2e", 0.6719, 0.25, 0.1436], ["Se", "2e", 0.1123, 0.25, 0.8604], ["Se", "2e", 0.5349, 0.25, 0.839], ["Se", "2e", 0.8024, 0.25, 0.4662]], "relaxed_in": "r²SCAN+rVV10", "starting_structure": "a calculated one from the Alexandria database"}, "values": {"magnetic_order": "antiferromagnetic", "kind_of_order_is_decided_in_this_method": true, "net_moment_μB_per_formula_unit": 0.0, "site_moments_μB": {"Mn": [4.09, -4.09], "Pu": [4.76, -4.76], "Se1": [0.07, -0.07], "Se2": [0.08, -0.08]}, "with_spin_orbit": {"sizes_of_spin_moments_μB": {"Mn": 4.08, "Pu": 4.57}}, "without_it_on_the_same_k_points": {"sizes_of_spin_moments_μB": {"Mn": 4.09, "Pu": 4.76}}, "list_of_orders": [{"order": "the ground state's order (spins opposed in all of the Mn–Mn pairs at 3.14 Å, all of the Mn–Pu pairs at 3.58 Å, none of the Pu–Pu pairs at 4.16 Å and none of the Mn–Pu pairs at 7.29 Å)", "energy_meV_per_magnetic_atom": -105}, {"order": "spins opposed in all of the Mn–Mn pairs at 3.14 Å, all of the Mn–Pu pairs at 3.58 Å, none of the Pu–Pu pairs at 4.16 Å and all of the Mn–Pu pairs at 7.29 Å", "energy_meV_per_magnetic_atom": -105}, {"order": "spins opposed in all of the Mn–Mn pairs at 3.14 Å, half of the Mn–Pu pairs at 3.58 Å, none of the Pu–Pu pairs at 4.16 Å and half of the Mn–Pu pairs at 7.29 Å", "energy_meV_per_magnetic_atom": -103}, {"order": "Mn opposed to Pu (spins opposed in none of the Mn–Mn pairs at 3.14 Å, all of the Mn–Pu pairs at 3.58 Å, none of the Pu–Pu pairs at 4.16 Å and all of the Mn–Pu pairs at 7.29 Å)", "energy_meV_per_magnetic_atom": -22}, {"order": "parallel spins", "energy_meV_per_magnetic_atom": 0}]}, "ground_state": {"method": "r²SCAN+rVV10", "program": "dft", "energy_above_hull_meV_per_atom": 21}, "notes_on_the_results": {"notes": ["By their coarse meshes of k-points, the list's energies can be several meV off.", "Spins are opposed in all of the Mn–Mn pairs at 2.99 Å and in all of the Mn–Pu pairs at 3.56 Å.", "This is the lowest state found from 26 collinear starts. The list's distances and energies, per Mn or Pu atom, are from rougher runs with fewer k-points, on the structure relaxed from parallel spins. With the two compared states relaxed and with the full k-points, this state lies 120 meV per Mn or Pu atom below parallel spins. The list leaves out further states, from −100 up.", "The ground state's band edges weren't searched for again with spin–orbit coupling, so its gap with that may be too wide."]}}